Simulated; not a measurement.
{"material": "amorphous Al₀.₅Sm₀.₅O₁.₀₉N₀.₂₇ on Si", "family": "amorphous insulators on silicon, germanium and other cubic channels", "design": {"channel": "Si", "host": "Sm", "guest": "Al", "share": 0.5, "nitrogen": 0.2}, "what": "one periodic stack of amorphous Al₀.₅Sm₀.₅O₁.₀₉N₀.₂₇ and Si(001), with two interfaces", "formula": "Al26Sm26N18O67Si88", "method": "A stack is periodic, with two abrupt interfaces on Si(001), and has no native oxide, interlayer, hydrogen or fixed charge. The insulator has just enough extra anions to take the electrons of the faces' cut bonds. The insulator was melted and quenched between the faces by the learned potential PET-MAD, with every mass set to 25 u, under restraints that keep the channel whole, its back bonds free of anions, the anions apart and the film unpolarised. Then r²SCAN relaxed it for up to about eight steps at one k-point, with the channel's inner planes held, and lined up the two sides by the potentials at their atoms. The insulator's edges are medians over 6 cells of the glass alone, which PET-MAD quenched and r²SCAN relaxed. They are from PBE0 with 1/ε∞ of exact exchange, in one snapshot of PET-MAD's zero-point and 300 K vibrations. The channel's edges are HSE06's at r²SCAN's lattice, with the valence edge raised as spin–orbit coupling raises r²SCAN's. The code is our DFT code, but for the channel's lattice and spin–orbit shift and the glass's ε∞, which are VASP's.", "check_against_measurements": {"summary": "This method failed its check, against internal photoemission from one group on 12 channels and photoemission from seven groups on silicon. Between channels, a change in the insulator's conduction edge over the channel's valence edge was 0.68 eV off (root mean square), where 0.5 was allowed and predicting no change gives 0.70. A change of insulator was 0.69 eV off for electrons, against 0.64, and 0.87 for holes, against 0.92. Without silica, both were about twice as far off as predicting no change. Against internal photoemission, the conduction edges of insulators other than silica lay 0.5 eV too low on silicon, on average, and 0.5 eV too high on germanium. Barriers for holes were 0.7 eV too high on average, and Al₂O₃'s and HfO₂'s on silicon 0.9 to 2.3 eV too high. Nine of the alloy channels weren't compared, SiGe among them. The channel's gap, which the barrier for electrons subtracts, is unchecked, as are the density, the permittivity and the bonds.", "properties": {}}, "known_limit": "Where our DFT code holds a lanthanide's 4f shell in the core, it uses pslibrary's PAW files with an added f projector. That projector was set by agreement with VASP, so a repeat in VASP isn't wholly independent.", "caveats": ["The potential feels no long-range field, and it sets where the ions near the interface end up, and so the interface's dipole. Melting eight pairs again in r²SCAN moved their mean barriers by up to 0.7 eV, and the standard errors leave that out.", "A stack has a gap if r²SCAN gives it over 0.3 eV at its one k-point. The others are averaged in, and the mean is unsound if they are the majority.", "The learned potential treated Sm as Y. DFT has Sm with its 4f shell in the core, so the edges leave out any 4f levels.", "By our own rule, a cell is partly crystallised if its cations' strongest Bragg peak is over half a perfect crystal's. Glassy ones have 0.15 to 0.4 of it, and some lie between.", "The hybrid's gaps of these glasses can miss those of real films by about 2 eV either way. Silica's is 9.9 eV against a measured 8.9 (Afanas'ev and Stesmans, 2000)."], "against_photoemission": "This very pair wasn't compared. In the check's Al₂O₃ on Si, the insulator's conduction edge over the channel's valence edge is 1.37 eV below the median of 4 series of measurements (whose values span 0.6 eV), and the barrier for holes is 1.87 eV above the median of 6 series of measurements (whose values span 1.0 eV). In the check's Al₂Hf₂O₇ on Si, the insulator's conduction edge over the channel's valence edge is 0.76 eV below one group's measured value, and the barrier for holes is 1.77 eV above one group's measured value. In the check's AlLaO₃ on Si, the insulator's conduction edge over the channel's valence edge is within 0.1 eV of one group's measured value, and the barrier for holes is 0.36 eV above what follows from that group's gap of the insulator. Nitrogen moves the valence edge, and this design may miss by another amount.", "this_stack": {"electron_barrier_ev": 0.979, "hole_barrier_ev": 2.565, "r2scan_gap_at_one_k_point_ev": 1.036}, "mean_of_all_stacks": {"electron_barrier_ev": 1.303, "hole_barrier_ev": 2.246, "percent_with_a_gap": 70.0}, "partly_crystallised": false, "strongest_bragg_peak_of_the_cations": 0.17, "mean_atom_of_the_channel_faces": {"bonds_to_insulator_anions": 2.0, "bonds_to_insulator_cations": 0.25, "bonds_along_the_face": 0.0, "share_with_under_four_bonds": 0.0}, "largest_force_left_ev_angstrom": 0.363, "quench_ps": 13.8, "structure_from_learned_potential": {"lattice_angstrom": [[10.88, 0.0, 0.0], [0.0, 10.88, 0.0], [0.0, 0.0, 30.609]], "sites_fractional": [["Si", 0.01, 0.0227, 0.4482], ["Si", 0.2238, 0.2076, 0.4549], ["Si", 0.9752, 0.4775, 0.4436], ["Si", 0.2505, 0.7734, 0.4494], ["Si", 0.4834, 0.9684, 0.4369], ["Si", 0.7663, 0.2722, 0.4422], ["Si", 0.5303, 0.5012, 0.4474], ["Si", 0.7249, 0.7306, 0.444], ["Si", 0.1263, 0.3612, 0.4062], ["Si", 0.3684, 0.1229, 0.4021], ["Si", 0.1137, 0.8757, 0.402], ["Si", 0.3667, 0.6155, 0.4088], ["Si", 0.6233, 0.3706, 0.397], ["Si", 0.8761, 0.1276, 0.401], ["Si", 0.6251, 0.8652, 0.395], ["Si", 0.8745, 0.6252, 0.4001], ["Si", 0.0016, 0.2501, 0.3563], ["Si", 0.2456, 0.9975, 0.3567], ["Si", 0.9984, 0.7499, 0.3559], ["Si", 0.2478, 0.4941, 0.3601], ["Si", 0.4938, 0.2449, 0.356], ["Si", 0.7515, 0.0003, 0.3559], ["Si", 0.4902, 0.7378, 0.3566], ["Si", 0.7493, 0.5005, 0.3549], ["Si", 0.125, 0.125, 0.311], ["Si", 0.375, 0.375, 0.311], ["Si", 0.125, 0.625, 0.311], ["Si", 0.375, 0.875, 0.311], ["Si", 0.625, 0.125, 0.311], ["Si", 0.875, 0.375, 0.311], ["Si", 0.625, 0.625, 0.311], ["Si", 0.875, 0.875, 0.311], ["Si", 0.0, 0.0, 0.2666], ["Si", 0.25, 0.25, 0.2666], ["Si", 0.0, 0.5, 0.2666], ["Si", 0.25, 0.75, 0.2666], ["Si", 0.5, 0.0, 0.2666], ["Si", 0.75, 0.25, 0.2666], ["Si", 0.5, 0.5, 0.2666], ["Si", 0.75, 0.75, 0.2666], ["Si", 0.125, 0.375, 0.2221], ["Si", 0.375, 0.125, 0.2221], ["Si", 0.125, 0.875, 0.2221], ["Si", 0.375, 0.625, 0.2221], ["Si", 0.625, 0.375, 0.2221], ["Si", 0.875, 0.125, 0.2221], ["Si", 0.625, 0.875, 0.2221], ["Si", 0.875, 0.625, 0.2221], ["Si", 0.0, 0.25, 0.1777], ["Si", 0.25, 0.0, 0.1777], ["Si", 0.0, 0.75, 0.1777], ["Si", 0.25, 0.5, 0.1777], ["Si", 0.5, 0.25, 0.1777], ["Si", 0.75, 0.0, 0.1777], ["Si", 0.5, 0.75, 0.1777], ["Si", 0.75, 0.5, 0.1777], ["Si", 0.125, 0.125, 0.1333], ["Si", 0.375, 0.375, 0.1333], ["Si", 0.125, 0.625, 0.1333], ["Si", 0.375, 0.875, 0.1333], ["Si", 0.625, 0.125, 0.1333], ["Si", 0.875, 0.375, 0.1333], ["Si", 0.625, 0.625, 0.1333], ["Si", 0.875, 0.875, 0.1333], ["Si", 0.998, 0.9996, 0.0873], ["Si", 0.2517, 0.2502, 0.0879], ["Si", 0.9938, 0.5077, 0.0926], ["Si", 0.2506, 0.7498, 0.0882], ["Si", 0.4955, 0.0071, 0.0861], ["Si", 0.7481, 0.2493, 0.0894], ["Si", 0.5029, 0.4986, 0.0875], ["Si", 0.7484, 0.7533, 0.0868], ["Si", 0.1179, 0.3841, 0.0523], ["Si", 0.3805, 0.1409, 0.0371], ["Si", 0.1232, 0.8731, 0.0427], ["Si", 0.3753, 0.6217, 0.0437], ["Si", 0.6319, 0.3752, 0.043], ["Si", 0.8709, 0.1274, 0.0441], ["Si", 0.6218, 0.8796, 0.0411], ["Si", 0.8817, 0.6292, 0.0441], ["Si", 0.9871, 0.2757, 0.0067], ["Si", 0.2644, 0.9867, 0.0012], ["Si", 0.0289, 0.7251, 0.9949], ["Si", 0.2234, 0.5117, 0.0045], ["Si", 0.5335, 0.2528, 0.9888], ["Si", 0.7275, 0.0315, 0.9962], ["Si", 0.48, 0.7606, 0.9974], ["Si", 0.7863, 0.474, 0.0015], ["O", 0.5514, 0.2405, 0.8199], ["O", 0.9851, 0.4995, 0.666], ["O", 0.7257, 0.5464, 0.959], ["O", 0.4086, 0.9254, 0.8842], ["Sm", 0.6628, 0.3899, 0.6243], ["Al", 0.3115, 0.8801, 0.9266], ["Al", 0.7947, 0.0444, 0.8958], ["Al", 0.6078, 0.8766, 0.5171], ["O", 0.5471, 0.6229, 0.8472], ["O", 0.3013, 0.0212, 0.5405], ["N", 0.1167, 0.23, 0.6616], ["Al", 0.12, 0.2778, 0.601], ["Sm", 0.7934, 0.5429, 0.5233], ["O", 0.8243, 0.8007, 0.7146], ["O", 0.2164, 0.7828, 0.8974], ["Sm", 0.0124, 0.8733, 0.7317], ["Sm", 0.4701, 0.4007, 0.716], ["Al", 0.6757, 0.17, 0.6715], ["O", 0.6746, 0.0111, 0.6757], ["N", 0.0562, 0.5811, 0.8742], ["O", 0.2955, 0.2199, 0.8999], ["N", 0.3317, 0.5659, 0.7227], ["O", 0.6415, 0.7869, 0.7938], ["N", 0.0752, 0.3231, 0.8659], ["O", 0.3359, 0.4771, 0.8879], ["Sm", 0.8379, 0.879, 0.6401], ["O", 0.3483, 0.0787, 0.8157], ["N", 0.5085, 0.319, 0.939], ["N", 0.6534, 0.0357, 0.8624], ["O", 0.5734, 0.0496, 0.7658], ["Al", 0.1128, 0.6717, 0.9207], ["O", 0.3007, 0.2593, 0.4972], ["O", 0.4493, 0.6897, 0.629], ["N", 0.8919, 0.3768, 0.9808], ["O", 0.8841, 0.1738, 0.9053], ["O", 0.2879, 0.2306, 0.5915], ["Sm", 0.5634, 0.001, 0.6066], ["N", 0.1178, 0.1068, 0.4744], ["O", 0.7398, 0.7391, 0.8907], ["Sm", 0.1394, 0.6041, 0.5414], ["O", 0.4803, 0.4057, 0.5904], ["O", 0.5292, 0.2413, 0.671], ["Al", 0.6238, 0.6624, 0.6258], ["O", 0.7258, 0.4211, 0.8739], ["N", 0.2053, 0.7814, 0.5054], ["O", 0.2141, 0.7383, 0.5971], ["O", 0.655, 0.8206, 0.6224], ["Sm", 0.1445, 0.42, 0.6971], ["O", 0.5539, 0.9928, 0.4836], ["O", 0.7784, 0.6054, 0.6426], ["O", 0.0432, 0.8393, 0.8071], ["O", 0.7687, 0.9666, 0.9492], ["O", 0.7107, 0.2136, 0.4879], ["Sm", 0.3244, 0.168, 0.6686], ["O", 0.9929, 0.7443, 0.6483], ["Sm", 0.9189, 0.2033, 0.7295], ["O", 0.6225, 0.1302, 0.981], ["Al", 0.438, 0.6483, 0.6852], ["O", 0.7301, 0.3569, 0.5555], ["N", 0.0458, 0.3403, 0.7567], ["N", 0.1436, 0.6247, 0.9778], ["O", 0.7837, 0.1983, 0.7874], ["O", 0.0764, 0.2015, 0.9749], ["Al", 0.2222, 0.6889, 0.7371], ["O", 0.6396, 0.6076, 0.4548], ["Sm", 0.5881, 0.8363, 0.862], ["O", 0.1287, 0.9672, 0.6214], ["Sm", 0.8994, 0.3722, 0.9056], ["Al", 0.8396, 0.8824, 0.5273], ["Al", 0.3694, 0.7255, 0.582], ["O", 0.7104, 0.9709, 0.55], ["Al", 0.936, 0.6014, 0.6258], ["O", 0.0625, 0.6362, 0.7431], ["O", 0.9419, 0.5856, 0.5701], ["O", 0.3453, 0.0313, 0.7253], ["Al", 0.4983, 0.5155, 0.5483], ["Sm", 0.7043, 0.374, 0.807], ["N", 0.3766, 0.8678, 0.4552], ["Sm", 0.0969, 0.9905, 0.5458], ["Sm", 0.0184, 0.505, 0.7997], ["N", 0.7401, 0.7726, 0.4993], ["O", 0.99, 0.0472, 0.7679], ["O", 0.2229, 0.4528, 0.812], ["O", 0.3712, 0.8668, 0.9817], ["Sm", 0.2495, 0.8959, 0.831], ["O", 0.9308, 0.9758, 0.4935], ["O", 0.327, 0.38, 0.662], ["N", 0.9687, 0.7557, 0.9431], ["Al", 0.3267, 0.3912, 0.6051], ["Al", 0.659, 0.1157, 0.8095], ["O", 0.6305, 0.5867, 0.5732], ["O", 0.5388, 0.7178, 0.9503], ["Sm", 0.638, 0.8848, 0.7309], ["Al", 0.04, 0.0934, 0.6392], ["Al", 0.5982, 0.2922, 0.5204], ["O", 0.9302, 0.8807, 0.5734], ["O", 0.1235, 0.0556, 0.8442], ["Al", 0.3416, 0.8877, 0.5124], ["O", 0.7046, 0.1717, 0.6137], ["Al", 0.6558, 0.6268, 0.7996], ["Al", 0.3553, 0.173, 0.5412], ["O", 0.5617, 0.5031, 0.774], ["O", 0.8552, 0.3884, 0.4623], ["Sm", 0.9215, 0.7467, 0.8639], ["N", 0.0061, 0.1637, 0.5818], ["O", 0.3959, 0.9824, 0.6435], ["N", 0.5377, 0.4355, 0.4985], ["N", 0.8111, 0.5623, 0.7884], ["Al", 0.1413, 0.8143, 0.6403], ["O", 0.9419, 0.0245, 0.6785], ["O", 0.472, 0.7963, 0.7076], ["O", 0.8946, 0.9505, 0.8634], ["O", 0.1721, 0.4316, 0.5893], ["Sm", 0.4658, 0.1398, 0.8757], ["Al", 0.9929, 0.9907, 0.8211], ["Sm", 0.7638, 0.7517, 0.9594], ["O", 0.2234, 0.0019, 0.9492], ["Al", 0.1776, 0.4576, 0.8694], ["Sm", 0.1784, 0.2434, 0.805], ["O", 0.4672, 0.8347, 0.5493], ["Al", 0.3474, 0.3525, 0.9267], ["O", 0.3576, 0.5904, 0.5507], ["O", 0.7652, 0.2928, 0.69], ["Sm", 0.1023, 0.1497, 0.9092], ["Sm", 0.8149, 0.1647, 0.5543], ["Sm", 0.5801, 0.5142, 0.9101], ["N", 0.2049, 0.8183, 0.6969], ["Sm", 0.3822, 0.5657, 0.8062], ["Al", 0.3528, 0.9019, 0.6921], ["O", 0.5704, 0.549, 0.6734], ["O", 0.0071, 0.5435, 0.49], ["O", 0.2888, 0.7386, 0.7893], ["O", 0.2734, 0.4097, 0.9713], ["O", 0.5148, 0.178, 0.5488], ["Al", 0.421, 0.1165, 0.7665], ["O", 0.3563, 0.2602, 0.7486], ["Sm", 0.863, 0.6002, 0.715]]}, "structure_after_r2scan": {"lattice_angstrom": [[10.88, 0.0, 0.0], [0.0, 10.88, 0.0], [0.0, 0.0, 30.609]], "sites_fractional": [["Si", 0.0168, 0.0273, 0.4448], ["Si", 0.2289, 0.2136, 0.452], ["Si", 0.9805, 0.4774, 0.4401], ["Si", 0.2486, 0.7777, 0.4473], ["Si", 0.4869, 0.9682, 0.4356], ["Si", 0.7683, 0.276, 0.4354], ["Si", 0.5279, 0.5045, 0.4432], ["Si", 0.7255, 0.7297, 0.4425], ["Si", 0.131, 0.3629, 0.4041], ["Si", 0.3747, 0.1258, 0.4021], ["Si", 0.1136, 0.8777, 0.4002], ["Si", 0.3646, 0.6181, 0.4077], ["Si", 0.6233, 0.3768, 0.3933], ["Si", 0.8801, 0.1286, 0.3983], ["Si", 0.6304, 0.8677, 0.3946], ["Si", 0.8763, 0.6262, 0.3993], ["Si", 0.0044, 0.2522, 0.3547], ["Si", 0.2484, 0.9999, 0.3563], ["Si", 0.9991, 0.7511, 0.3548], ["Si", 0.2494, 0.4962, 0.3582], ["Si", 0.4951, 0.2459, 0.3545], ["Si", 0.7537, 0.0016, 0.3546], ["Si", 0.4915, 0.7399, 0.3566], ["Si", 0.752, 0.5039, 0.3532], ["Si", 0.125, 0.125, 0.311], ["Si", 0.375, 0.375, 0.311], ["Si", 0.125, 0.625, 0.311], ["Si", 0.375, 0.875, 0.311], ["Si", 0.625, 0.125, 0.311], ["Si", 0.875, 0.375, 0.311], ["Si", 0.625, 0.625, 0.311], ["Si", 0.875, 0.875, 0.311], ["Si", 0.0, 0.0, 0.2666], ["Si", 0.25, 0.25, 0.2666], ["Si", 0.0, 0.5, 0.2666], ["Si", 0.25, 0.75, 0.2666], ["Si", 0.5, 0.0, 0.2666], ["Si", 0.75, 0.25, 0.2666], ["Si", 0.5, 0.5, 0.2666], ["Si", 0.75, 0.75, 0.2666], ["Si", 0.125, 0.375, 0.2221], ["Si", 0.375, 0.125, 0.2221], ["Si", 0.125, 0.875, 0.2221], ["Si", 0.375, 0.625, 0.2221], ["Si", 0.625, 0.375, 0.2221], ["Si", 0.875, 0.125, 0.2221], ["Si", 0.625, 0.875, 0.2221], ["Si", 0.875, 0.625, 0.2221], ["Si", 0.0, 0.25, 0.1777], ["Si", 0.25, 0.0, 0.1777], ["Si", 0.0, 0.75, 0.1777], ["Si", 0.25, 0.5, 0.1777], ["Si", 0.5, 0.25, 0.1777], ["Si", 0.75, 0.0, 0.1777], ["Si", 0.5, 0.75, 0.1777], ["Si", 0.75, 0.5, 0.1777], ["Si", 0.125, 0.125, 0.1333], ["Si", 0.375, 0.375, 0.1333], ["Si", 0.125, 0.625, 0.1333], ["Si", 0.375, 0.875, 0.1333], ["Si", 0.625, 0.125, 0.1333], ["Si", 0.875, 0.375, 0.1333], ["Si", 0.625, 0.625, 0.1333], ["Si", 0.875, 0.875, 0.1333], ["Si", 0.9989, 0.9984, 0.0877], ["Si", 0.254, 0.2484, 0.0888], ["Si", 0.9975, 0.5038, 0.0933], ["Si", 0.2533, 0.748, 0.0889], ["Si", 0.498, 0.0053, 0.0864], ["Si", 0.7524, 0.2454, 0.0895], ["Si", 0.503, 0.498, 0.0891], ["Si", 0.7507, 0.7537, 0.0878], ["Si", 0.123, 0.3821, 0.0527], ["Si", 0.3837, 0.1404, 0.0383], ["Si", 0.1243, 0.8697, 0.0443], ["Si", 0.3818, 0.6231, 0.0443], ["Si", 0.6294, 0.372, 0.0463], ["Si", 0.8798, 0.1284, 0.0425], ["Si", 0.6278, 0.881, 0.0411], ["Si", 0.8865, 0.6307, 0.0468], ["Si", 0.9877, 0.2859, 0.0059], ["Si", 0.2668, 0.9848, 0.005], ["Si", 0.038, 0.7188, 0.9962], ["Si", 0.233, 0.5095, 0.0071], ["Si", 0.5374, 0.2489, 0.9915], ["Si", 0.7343, 0.0335, 0.996], ["Si", 0.4844, 0.7645, 0.9977], ["Si", 0.7775, 0.4806, 0.0082], ["O", 0.5725, 0.2561, 0.8253], ["O", 0.947, 0.5005, 0.6685], ["O", 0.7061, 0.5587, 0.9698], ["O", 0.4138, 0.9371, 0.8897], ["Sm", 0.6582, 0.3776, 0.6154], ["Al", 0.3166, 0.8846, 0.9301], ["Al", 0.8094, 0.0415, 0.8942], ["Al", 0.6192, 0.8728, 0.5196], ["O", 0.572, 0.6036, 0.8453], ["O", 0.3218, 0.0254, 0.538], ["N", 0.1164, 0.2309, 0.6585], ["Al", 0.1282, 0.2774, 0.5987], ["Sm", 0.8068, 0.5452, 0.5176], ["O", 0.8127, 0.779, 0.7115], ["O", 0.228, 0.7846, 0.8996], ["Sm", 0.0111, 0.8152, 0.7322], ["Sm", 0.5031, 0.3686, 0.7143], ["Al", 0.6908, 0.1583, 0.6663], ["O", 0.67, 0.9999, 0.668], ["N", 0.0781, 0.5742, 0.8767], ["O", 0.299, 0.2165, 0.9013], ["N", 0.3674, 0.5564, 0.72], ["O", 0.6397, 0.7909, 0.7962], ["N", 0.0934, 0.3216, 0.8616], ["O", 0.3481, 0.4718, 0.8929], ["Sm", 0.8355, 0.8773, 0.6354], ["O", 0.3722, 0.0709, 0.8157], ["N", 0.5123, 0.3117, 0.9415], ["N", 0.6682, 0.032, 0.8615], ["O", 0.6012, 0.075, 0.7651], ["Al", 0.1263, 0.6708, 0.9224], ["O", 0.2992, 0.2675, 0.4954], ["O", 0.4724, 0.675, 0.6236], ["N", 0.8828, 0.387, 0.9867], ["O", 0.8899, 0.1765, 0.9012], ["O", 0.2935, 0.23, 0.5891], ["Sm", 0.5563, 0.0259, 0.5988], ["N", 0.1261, 0.1095, 0.4703], ["O", 0.7455, 0.7346, 0.8945], ["Sm", 0.1455, 0.611, 0.5399], ["O", 0.4747, 0.4138, 0.5858], ["O", 0.5355, 0.2164, 0.6571], ["Al", 0.6346, 0.6842, 0.6077], ["O", 0.7499, 0.433, 0.8847], ["N", 0.2109, 0.7949, 0.5029], ["O", 0.2271, 0.7498, 0.5956], ["O", 0.6566, 0.8383, 0.5983], ["Sm", 0.1419, 0.4268, 0.6924], ["O", 0.5369, 0.9785, 0.4871], ["O", 0.7757, 0.651, 0.6348], ["O", 0.0576, 0.8233, 0.8071], ["O", 0.7799, 0.9733, 0.9489], ["O", 0.7051, 0.212, 0.4785], ["Sm", 0.3192, 0.1496, 0.6692], ["O", 0.0087, 0.7455, 0.6484], ["Sm", 0.921, 0.1917, 0.73], ["O", 0.6263, 0.1281, 0.9808], ["Al", 0.4723, 0.6269, 0.6804], ["O", 0.7308, 0.3567, 0.5459], ["N", 0.0639, 0.3308, 0.7532], ["N", 0.1542, 0.6207, 0.9795], ["O", 0.8083, 0.2066, 0.7943], ["O", 0.0649, 0.2454, 0.9631], ["Al", 0.2582, 0.682, 0.733], ["O", 0.635, 0.6111, 0.4537], ["Sm", 0.5903, 0.8355, 0.8679], ["O", 0.128, 0.9721, 0.6241], ["Sm", 0.9324, 0.3781, 0.9126], ["Al", 0.8493, 0.8857, 0.5225], ["Al", 0.3792, 0.7277, 0.5799], ["O", 0.7265, 0.9864, 0.5406], ["Al", 0.9345, 0.6109, 0.6268], ["O", 0.1075, 0.6186, 0.7404], ["O", 0.9478, 0.578, 0.5716], ["O", 0.3973, 0.9986, 0.7244], ["Al", 0.4941, 0.5159, 0.5415], ["Sm", 0.7337, 0.3863, 0.817], ["N", 0.3748, 0.8685, 0.4479], ["Sm", 0.1134, 0.9803, 0.5432], ["Sm", 0.0405, 0.5021, 0.7975], ["N", 0.7476, 0.7731, 0.497], ["O", 0.9587, 0.0049, 0.7618], ["O", 0.2518, 0.4509, 0.8124], ["O", 0.3723, 0.8706, 0.9857], ["Sm", 0.2625, 0.8898, 0.8308], ["O", 0.9413, 0.9789, 0.4898], ["O", 0.3419, 0.365, 0.6637], ["N", 0.9802, 0.7504, 0.9445], ["Al", 0.3333, 0.3837, 0.6077], ["Al", 0.6763, 0.1282, 0.8124], ["O", 0.6334, 0.5826, 0.5634], ["O", 0.5294, 0.7309, 0.9478], ["Sm", 0.6439, 0.8933, 0.7323], ["Al", 0.0326, 0.0998, 0.635], ["Al", 0.6014, 0.2942, 0.5119], ["O", 0.94, 0.8685, 0.5682], ["O", 0.1279, 0.0533, 0.8324], ["Al", 0.3629, 0.8957, 0.5066], ["O", 0.7319, 0.1765, 0.6099], ["Al", 0.68, 0.6372, 0.8021], ["Al", 0.3594, 0.1813, 0.5378], ["O", 0.6151, 0.5141, 0.7655], ["O", 0.8616, 0.3854, 0.4583], ["Sm", 0.9268, 0.7279, 0.8622], ["N", 0.0197, 0.166, 0.5769], ["O", 0.3963, 0.9658, 0.6381], ["N", 0.5264, 0.4312, 0.4924], ["N", 0.8404, 0.5882, 0.797], ["Al", 0.1544, 0.8193, 0.6401], ["O", 0.9167, 0.0469, 0.6697], ["O", 0.5028, 0.7773, 0.6995], ["O", 0.9143, 0.946, 0.8642], ["O", 0.1811, 0.4356, 0.595], ["Sm", 0.4854, 0.1459, 0.8821], ["Al", 0.996, 0.9747, 0.8162], ["Sm", 0.776, 0.7566, 0.9644], ["O", 0.2222, 0.0024, 0.9533], ["Al", 0.1989, 0.454, 0.869], ["Sm", 0.2011, 0.2398, 0.8037], ["O", 0.4714, 0.8279, 0.5458], ["Al", 0.3503, 0.3458, 0.9304], ["O", 0.3607, 0.6004, 0.5452], ["O", 0.7424, 0.2869, 0.6962], ["Sm", 0.1026, 0.1355, 0.9049], ["Sm", 0.833, 0.169, 0.5444], ["Sm", 0.5793, 0.5139, 0.9149], ["N", 0.2283, 0.8083, 0.6941], ["Sm", 0.413, 0.5617, 0.7989], ["Al", 0.3795, 0.8811, 0.6868], ["O", 0.5996, 0.5226, 0.6723], ["O", 0.0143, 0.5411, 0.4871], ["O", 0.3156, 0.7376, 0.7853], ["O", 0.2874, 0.4037, 0.9766], ["O", 0.52, 0.1909, 0.5454], ["Al", 0.4402, 0.0989, 0.7657], ["O", 0.3709, 0.2331, 0.7439], ["Sm", 0.7858, 0.5666, 0.7097]]}, "definitions": "The barrier for holes is the channel's valence edge less the insulator's, and that for electrons is the insulator's conduction edge less the channel's. By our own rule, the glass's valence edge passes over one filled level for every 20 anions, which in oxides usually puts it 0.2 to 0.7 eV under the highest, and with nitrogen can put it further. Its conduction edge passes over up to as many empty levels that are spread over fewer than ten atoms.", "run_times": ["r²SCAN and HSE06 on the channel's crystal in our DFT code (8 atoms): 26 s on 16 vCPUs (Intel Xeon).", "melt, quench and vibrations of the glass with PET-MAD, 6 runs (109 atoms): 2,143 to 3,160 s each on 4 vCPUs (AMD EPYC).", "r²SCAN relaxation of the glass in our DFT code, 6 runs (109 atoms): 194 to 460 s each on 16 vCPUs (AMD EPYC, Intel Xeon).", "levels of the glass in our DFT code, once with HSE06 and twice with dielectric-dependent PBE0, 6 runs (109 atoms): 229 to 489 s each on 16 vCPUs (AMD EPYC, Intel Xeon).", "melt and quench of the insulator on the channel with PET-MAD, 10 runs (225 atoms): 534 to 1,779 s each on 16 vCPUs (AMD EPYC, Intel Xeon).", "r²SCAN relaxation of the stack in our DFT code, 10 runs (225 atoms): 132 to 338 s each on 16 vCPUs (AMD EPYC, Intel Xeon)."]}